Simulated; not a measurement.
{"formula": "NaV(SO4)2", "space_group": "C2/m", "property": "orbital make-up of the electronic states", "method": {"name": "r²SCAN+U (U = 1 eV on V), with Löwdin's projections of the states", "program": "our DFT code", "known_error": "In our tests on eleven compounds of Cr to Ni, VASP's U, which acts on other orbitals than our DFT code's, gave the d states 1 to 9 points more of the valence edge, in one made the lowest empty state another band's, and moved the d states' centre up by up to 0.4 eV and the anion's p down by up to 0.6 in the five where those were compared, while another choice of orbitals often changes a share by 10 to 60% of itself."}, "notes": ["Our DFT code projects the states on free atoms' orbitals, made orthogonal by Löwdin's method, and our own script averages over energy, so counts and shares are approximate.", "A shell's centre is the mean energy of the middle 80% of its filled states, over all its element's atoms, and its marks are the means around their 10% and 90% points. Its count includes its share of the bonds, so a formally empty shell has one too.", "What a shell has below the lowest energy that is counted, as in the 2s bands of N, O and F, is left out, so its count can be short.", "Energies are from the valence-band top, and states are counted down to −12 eV. A shell may have gaps between its marks, so its centre is a mean and needn't be a level. Weight in a distant band can pull a mark far out, and the centre too.", "The U lowers the filled states of the shell that it acts on and raises the empty ones, so these figures depend on its size.", "The shares of the highest filled and the lowest empty state are means over any states that are degenerate with them. Those within 0.3 eV can differ, since a flatter band nearby can outweigh that state.", "The rest of the states lies in shells that aren't named, such as most elements' outer s, or in no orbital, as between the atoms. Most metals' empty p shells aren't projected on, so their neighbours' counts and shares take in part of that weight.", "The remaining notes are on the crystal's structure and ground state.", "In our tests on oxides, the gap in r²SCAN with a U missed measured ones by 0.5 eV on average, and was about as often too wide as too narrow.", "r²SCAN+U can choose the wrong magnetic order, or give one to a crystal that really has none."], "caution": "The crystal's structure or ground state is in some doubt; see the notes after the results.", "values": {"filled_shells": {"V 3d": {"electrons_per_atom": 3.1, "centre_eV": -2.29, "lower_mark_eV": -7.6, "upper_mark_eV": -0.1}, "S 3p": {"electrons_per_atom": 1.2, "centre_eV": -7.52, "lower_mark_eV": -8.4, "upper_mark_eV": -4.7}, "O 2p": {"electrons_per_atom": 4.9, "centre_eV": -4.28, "lower_mark_eV": -8.4, "upper_mark_eV": -1.8}}, "shares_within_0.3_eV_of_the_valence_band_top_percent": {"V 3d": 68, "O 2p": 30, "S 3p": 1, "the rest": 2}, "shares_within_0.3_eV_of_the_conduction_band_bottom_percent": {"V 3d": 86, "O 2p": 12, "S 3p": 1, "the rest": 2}, "shares_of_the_highest_filled_state_percent": {"V 3d": 64, "O 2p": 35, "the rest": 1}, "shares_of_the_lowest_empty_state_percent": {"V 3d": 87, "O 2p": 10, "S 3p": 2, "the rest": 2}}, "structure": {"cell": {"a": 8.081, "b": 5.177, "c": 7.074, "beta": 90.33}, "sites": [["Na", "2a", 0, 0, 0], ["V", "2c", 0, 0, 0.5], ["S", "4i", 0.3588, 0, 0.7214], ["O", "4i", 0.2427, 0, 0.5603], ["O", "4i", 0.2816, 0, 0.9041], ["O", "8j", 0.0313, 0.2667, 0.2965]], "relaxed_in": "r²SCAN+U (U = 1 eV on V)", "starting_structure": "a measured one from the Crystallography Open Database"}, "ground_state": {"method": "r²SCAN+U", "program": "our DFT code", "energy_above_hull_meV_per_atom": 0, "magnetic_order": "antiferromagnetic", "kind_of_order_is_decided_in_this_method": false}, "notes_on_the_results": {"notes": ["The remaining notes are on the crystal's structure and ground state.", "The magnetic order is undecided, since the lowest states are too close to rank with confidence.", "The gap depends on the order: in r²SCAN+U and on the same k-points, another state, with a net moment of 2.0 μB per formula unit, has a gap that is 0.36 eV narrower.", "The electrons with a U may settle in several states, and this is the lowest that a search found in this cell."]}, "run_times": {"this_property": ["Our DFT code, r²SCAN+U single point with density of states (24 atoms, 96 k-points, 832-point k-mesh for the density of states, spin-polarised): 5.6 min on 16 vCPUs (AMD EPYC)."]}}